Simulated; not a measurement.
{"formula": "Sr2UVS6", "space_group": "P-1", "property": "refractive index and optical absorption", "method": {"name": "r²SCAN by independent particles, moved to HSE06's gap, without excitons, local fields, phonons or spin–orbit coupling", "program": "dft", "known_error": "We have no test on magnets, and in our tests on 54 other crystals with direct gaps over 1.2 eV, it missed the refractive index measured below the gap by 3% on average."}, "notes": ["Spin–orbit coupling, which is left out, splits a partly filled f shell, and may change the gap and this spectrum markedly.", "HSE06 can open a false gap in a magnetic chalcogenide, pnictide or intermetallic compound of V, Cr, Fe, Co or Ni that is really a metal, or make a real gap far too wide: in one of our tests three times the measured one.", "The onsets share the error of HSE06's gap. We have no test on such magnets, and in our tests on four magnetic dioxides of actinides HSE06 missed the measured gap by 0.3 eV on average.", "Coordinates of k are in the reciprocal axes of the conventional cell.", "The remaining notes are on the crystal's structure and ground state.", "A partly filled 5f shell has several states in r²SCAN, and a calculation can end in one that is up to 0.1 eV per atom above the lowest, with another gap and another ranking of the magnetic orders. An order of the 5f electrons can distort a crystal far more here than it really does: in our tests it strained a cubic one by 3.5%.", "The ground state's moments on uranium are the spins alone, without the orbital moments that spin–orbit coupling brings. The real moments on uranium, and their order, may be quite different, or they may vanish.", "r²SCAN puts the filled 5f levels of uranium too high and the empty ones too low, so the real gap may be much wider than r²SCAN's.", "r²SCAN can choose the wrong magnetic order, or give one to a crystal that really has none."], "caution": "Some of these results are doubtful; see the notes after them.", "structure": {"cell": {"a": 6.865, "b": 6.893, "c": 6.897, "alpha": 90.74, "beta": 119.57, "gamma": 118.66}, "sites": [["Sr", "2i", 0.4949, 0.7286, 0.257], ["U", "1a", 0, 0, 0], ["V", "1g", 0, 0.5, 0.5], ["S", "2i", 0.0119, 0.321, 0.8055], ["S", "2i", 0.0749, 0.8327, 0.7217], ["S", "2i", 0.4843, 0.7059, 0.6932]], "relaxed_in": "r²SCAN", "starting_structure": "a calculated one from the Alexandria database"}, "values": {"refractive_index_at_long_wavelengths": 2.7, "electronic_permittivity": 7.3, "refractive_index_at_589_nm": 3.38, "refractive_index_at_589_nm_by_polarisation": {"at 22° from c": 3.14, "at 60° from b": 3.28, "at 23° from a": 3.7}, "birefringence_at_long_wavelengths": 0.111, "birefringence_at_589_nm": 0.564, "abbe_number": null, "onset_of_direct_absorption_at_1_per_μm_eV": 1.85, "onset_above_band_gap_eV": 0.31, "onset_of_direct_absorption_at_10_per_μm_eV": 2.05, "direct_absorption_at_589_nm_per_μm": 15, "efficiency_of_an_ideal_solar_cell_0.5_μm_thick_by_direct_absorption_percent": 20.4}, "ground_state": {"method": "r²SCAN", "program": "dft", "energy_above_hull_meV_per_atom": 43, "magnetic_order": "ferromagnetic"}, "notes_on_the_results": {"notes": ["Every transition is moved up by 1.44 eV, which makes the least direct gap 1.85 eV, as in HSE06. The band gap in HSE06 is 1.55 eV, and without phonons nothing is absorbed between the two.", "The transition across r²SCAN's least direct gap, at a point near k = (0.35, −0.67, 0.1), is weak: its Kane energy 2|p|²/m is 0.07 eV, as a mean over polarisations. No transition at that point up to 3.0 eV higher has a mean Kane energy of 1 eV.", "Some polarisation reaches 1 per μm at 1.85 eV, and at 1.95 eV all of them do, a spread of 0.10 eV. The first polarisation lies at 29° from c and the last at 26° from b, 88° apart.", "Up to 9 eV, the mean ε₂, smoothed by 0.1 eV, has 5 peaks, of which the lowest in energy and the most prominent are 4.1 at 2.2 eV, 4.5 at 2.7 eV, 6.7 at 4.2 eV and 7.2 at 6.6 eV.", "Light of 589 nm lies above the direct gap, so the index there is the real part of a complex one, which we haven't tested and which can change fast with the wavelength. The mean index doesn't rise from 656 nm to 486, where it is 3.29 and 3.18, so it has no Abbe number.", "Sunlight (AM1.5G) offers 27.4 mA/cm² above the band gap of 1.55 eV, of which a film 500 nm thick on a mirror, with no reflection at its front, absorbs 18.0 by direct transitions. With only the radiative loss of a perfect absorber with that gap, a film's efficiency would be 20.4%. With so indirect a gap a real film also absorbs with a phonon's help, as silicon does, and could be far more efficient. That is as uncertain as the absorption near the edge.", "The shift exceeds the gap that it corrects, so the strength of the absorption near the edge is uncertain. Where that absorption is strong, the index is uncertain too, even at long wavelengths. In a magnet one shift for all transitions is crude, and those within an ion's own shell, which colour many such crystals, are missing. With uranium, spin–orbit coupling could lower the edge by anything from almost nothing to about 1.2 eV, and no value from this spectrum is corrected for that. If p, d or f levels of uranium form a band edge, spin–orbit coupling mixes them, which can brighten a weak or forbidden transition, though not one that parity forbids, and can shrink the spread between polarisations. r²SCAN misplaces the f levels of uranium, so the transitions from or to them are unreliable.", "The remaining notes are on the crystal's structure and ground state.", "The crystal's relaxation began in space group R-3 with 10 atoms in the primitive cell, and didn't keep that symmetry."]}, "run_times": {"this_property": ["HSE06 single point with band energies, 2 runs (10 atoms, 3×3×3 k-mesh, bands at 8 k-points, spin-polarised): 4.1 to 5.0 min each on 16 vCPUs (Intel Xeon).", "PBEsol+U single point, 2 runs (10 atoms, 18 k-points, spin-polarised): 22 s to 4.2 min each on 4 vCPUs (Intel Xeon).", "PBEsol+U search for the lowest filling of the orbitals (10 atoms, 18 k-points, spin-polarised, light settings): 4.8 min on 4 vCPUs (Intel Xeon).", "r²SCAN single point with independent-particle optics, 2 runs (10 atoms, 210 k-points, spin-polarised): 97 s (1 k-point for the optics, 40 empty bands) and 15 min (71 empty bands, k·p interpolation between the k-points) on 16 vCPUs (Intel Xeon).", "Together these used 7.6 vCPU-hours."]}}